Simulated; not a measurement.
{"formula": "Na3CeY2O6", "space_group": "C2/m", "property": "effective masses", "method": {"name": "r²SCAN+U without spin–orbit coupling or phonons, as the bare bands' conductivity masses, averaged over each edge's carriers at 300 K", "program": "The DFT code and BoltzTraP2 26.3.1"}, "notes": ["A carrier's mass is the harmonic mean over directions.", "The distance to the next band is the least at one k-point, among the states within 0.1 eV of the edge.", "A density-of-states mass is that of one band with both spins which would hold as many carriers.", "The moments are held in their order, which a real crystal may have lost at 300 K. Another order, even of nearly the same energy, can halve or double a heavy mass.", "Values are capped at 50 mₑ. A heavier mass is only rough, and the interpolation's noise can make it far too light.", "These masses can depend strongly on the U, and with the same U two codes differed by a quarter in one of our tests. Real carriers in such a crystal may hop as small polarons, which are left out.", "Coordinates of k are in the reciprocal axes of the conventional cell.", "The remaining notes are on the crystal's structure and ground state.", "In our tests on UO₂, CeO₂ and CeF₃, the gap in r²SCAN+U was about 1 to 3 eV too narrow (against the measured gaps in Chen and Kaltsoyannis, J. Phys. Chem. C 126, 11426, 2022; Lukens et al., Chemical Science, 2023; and Itoh et al., Journal of Luminescence, 2009).", "r²SCAN+U can choose the wrong magnetic order, or give one to a crystal that really has none."], "caution": "Some of these results are doubtful; see the notes after them.", "values": {"electron_mass_mₑ": 1.3, "electron_masses_by_direction_mₑ": {"at 16° from [101]": 1.2, "along b": 1.3, "at 14° from [10−1]": 1.3}, "electron_density_of_states_mass_mₑ": 1.5, "effective_density_of_conduction_states_at_300_K_per_cm3": 4.6e+19, "conduction_bottom_at": "zone-boundary point k = (0, 1, 0)", "distance_to_the_next_conduction_band_of_its_spin_eV": 0.23, "distance_to_the_conduction_bottom_of_the_other_spin_eV": 0.07, "hole_mass_mₑ": "over 50", "hole_masses_by_direction_mₑ": {"at 3° from c": "over 50", "along b": "over 50", "at 3° from the normal to the bc plane": "over 50"}, "hole_density_of_states_mass_mₑ": 24, "effective_density_of_valence_states_at_300_K_per_cm3": 2.9e+21, "valence_top_at": "Γ", "distance_to_the_next_valence_band_of_its_spin_eV": "over 3", "distance_to_the_valence_top_of_the_other_spin_eV": "over 3"}, "structure": {"cell": {"a": 6.01, "b": 10.418, "c": 5.866, "beta": 109.88}, "sites": [["Na", "2a", 0, 0, 0], ["Na", "4g", 0, 0.3288, 0], ["Ce", "2d", 0, 0.5, 0.5], ["Y", "4h", 0, 0.1665, 0.5], ["O", "4i", 0.2256, 0, 0.7158], ["O", "8j", 0.2439, 0.3272, 0.7141]], "relaxed_in": "r²SCAN+U (U = 1 eV on Ce)", "starting_structure": "a calculated one from the Alexandria database"}, "ground_state": {"method": "r²SCAN+U", "program": "dft", "energy_above_hull_meV_per_atom": 26, "magnetic_order": "ferromagnetic", "kind_of_order_is_decided_in_this_method": false}, "notes_on_the_results": {"notes": ["The valence band comes within 0.02 eV of its top at the zone-boundary point k = (0, 1, 0) too.", "Holes, whose edge lies at Γ: 85 mₑ at 3° from c, 770 along b and 900 at 3° from the normal to the bc plane, with a harmonic mean of 210. Their band comes within 0.02 eV of that edge at the zone-boundary point k = (0, 1, 0), where the gap counts as direct. Their density-of-states mass, that of one band with both spins which would hold as many carriers as all their valleys do, is 23.5 mₑ. At the edge's own wavevector, the next band of its spin lies 3.21 eV lower. Among the states within 0.1 eV of the edge, that vertical distance is no smaller. The other spin's edge lies about 3.19 eV lower.", "HSE06 puts the conduction bottom at Γ, so the electrons' masses may differ from these.", "The gap of these bands, 1.73 eV, is well under HSE06's, 3.07, so their edges may be other states than the real ones, or have other shapes.", "The conduction band may be cerium's 4f, which r²SCAN misplaces.", "The remaining notes are on the crystal's structure and ground state.", "The magnetic order is undecided, since the lowest states are too close to rank with confidence.", "The gap depends on the order: in r²SCAN+U and on the same k-points, another state, with opposed spins and no net moment, has a gap that is 0.05 eV wider."], "on_the_method": {"known_error": "We have no test on magnets or on bands as narrow as its holes', whose masses depend strongly on the functional and the U, and whose real carriers often hop as small polarons."}}, "run_times": {"this_property": ["r²SCAN+U single point with band energies, 5 runs (12 atoms, 240 k-points, spin-polarised): from 19 s (bands at 256 k-points) to 62 s (bands at 320 k-points) on 16 vCPUs, summing to 3.4 min.", "BoltzTraP2, band interpolation and Boltzmann transport (12 atoms, 6 bands, 607 irreducible k-points): 8 s on 4 vCPUs (AMD EPYC).", "Together these used 54 vCPU-minutes."]}}